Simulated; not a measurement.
{"formula": "SrHfO3", "space_group": "Cmcm", "property": "Bader charges", "method": {"name": "r²SCAN, with Bader's analysis of the density", "program": "our DFT code", "known_error": "In our tests on over 100 crystals, our DFT code's and VASP's mean charges of an element differed by 0.01 e in the median, and by about 0.3 e at most, in perchlorates, where our DFT code's match a calculation with all the electrons."}, "notes": ["A Bader charge is not an oxidation state: in a salt it's usually smaller, and in an alloy it also counts how the atoms share the space.", "Our own script averages the atoms' charges, and gives any maximum of the density on a bond between two like atoms of a non-metal or metalloid to those atoms.", "The values leave out spin–orbit coupling.", "The remaining notes are on the crystal's structure and ground state.", "The gap in r²SCAN is typically 20 to 30% too narrow, by our tests."], "structure": {"cell": {"a": 8.131, "b": 8.225, "c": 8.182}, "sites": [["Sr", "4c", 0, 0.0065, 0.25], ["Sr", "4c", 0, 0.5101, 0.25], ["Hf", "8d", 0.25, 0.25, 0], ["O", "8e", 0.2143, 0, 0], ["O", "8f", 0, 0.2833, 0.0434], ["O", "8g", 0.2053, 0.746, 0.25]], "relaxed_in": "r²SCAN", "starting_structure": "a calculated one from the Materials Project"}, "values": {"mean_charges_e": {"Sr": 1.62, "Hf": 2.68, "O": -1.44}, "mean_basin_volumes_Å3": {"Sr": 16.5, "Hf": 9.7, "O": 14.1}}, "ground_state": {"method": "r²SCAN", "program": "our DFT code", "energy_above_hull_meV_per_atom": 0, "magnetic_order": "none"}, "run_times": {"this_property": ["Our DFT code, r²SCAN single point with Bader charges (20 atoms, 150 k-points): 33 s on 4 vCPUs (Intel Xeon)."]}}